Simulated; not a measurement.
{"material": "Sn on BP(110)", "family": "semiconductors under one contact", "design": {"semiconductor": "BP", "face": "(110)", "contact": "Sn"}, "name": "Sn on BP(110)", "semiconductor": "BP", "semiconductor_face": "(110)", "contact": "Sn", "contact_structure": "white tin", "contact_space_group": "I4_1/amd", "spin": "none, so any magnetic order is left out", "terminating_element": null, "segregated_element": null, "method": "Periodic cells of alternating semiconductor and contact, each with two interfaces and its own orientation of the contact, which takes the strain. The learned potential PET-MAD chose each cell's endings and arrangement. Our DFT code then relaxed all but the semiconductor's middle in r²SCAN (PAW, 480 eV). A barrier joins r²SCAN's Fermi level to the bulk's HSE06 band edges through the electrostatic potential in that middle, with spin–orbit coupling in the valence edge. It and the interface energy are means of the cell's two interfaces. The interface energy is against the bulk semiconductor and the strained contact, whose strain energy is the learned potential's, at the chemical potentials given, which are in the middle of any range that is left free, and against the pure element for any added atoms. That with no reservoir has each cell at the potentials that favour it least, of those that the two crystals allow. A relaxation has settled once its forces are under 0.12 eV/Å and the next step promises under 0.03 eV, or once they are under 0.35 eV/Å and two steps have gained under 0.03 eV.", "check_against_measurements": {"summary": "The calculated electron barriers were compared with 84 published values, for cleanly laid metals and a few silicides on 16 semiconductors, and their difference between two semiconductors under one contact was 0.42 eV off (root mean square), or 0.38 eV without two partly finished cases. Diamond, SiC, GaN and ZnO were then set aside, as their barriers had been 0.6 to 1.2 eV off in separate checks of changing the contact, and on the other eleven it was 0.30 eV off, against 0.58 eV for predicting none, with barriers that were 0.16 eV too low on average, and nearly 0.4 eV on ZnS, ZnTe and CdTe. The difference between two contacts on one III–V crystal was worse than predicting none, and so was that between two nitrides or other such compounds on Si or Ge. On Ge, counting a later comparison, six of the seven contacts that were calculated under 0.35 eV measure 0.49 to 0.60. The ordered alloys, InAs, GaSb, AlSb, AlP, BP, BAs, BeTe, CdSe, the polar faces of CdS, compound contacts on any of these but Si and Ge, hole barriers, interface energies and the effect of changing the face are unchecked.", "properties": {"electron barrier": {"bar": "missed, with an error in a change of 0.42 eV, against a bar of 0.40 and 1.50 for predicting no change, once two partly finished cases are counted", "least_change_taken_as_resolved": "0.45 eV"}}, "failed": {"a barrier's change between two contacts on one III–V crystal": "an error in a change of 0.22 eV, against a bar of 0.40 and 0.17 for predicting no change", "a barrier's change between two nitrides or other such compounds on Si or Ge": "an error in a change of 0.36 eV, against a bar of 0.40 and 0.26 for predicting no change"}}, "notes": ["with one cell, the barrier is that of the arrangement found, and another search could give a different one", "every interface is clean and at 0 K; the search lets the outer 3 to 4 Å of each crystal mix, which for a reactive metal can take up most or all of the contact, as that may be only 11 Å thick", "the search is short and can miss the lowest arrangement, and the barriers have no image lowering or band bending", "the k-mesh is shifted to leave out the zone's centre, so states at a band's very edge aren't sampled; a negative barrier means that the Fermi level lies in the band, and its size is rough", "VASP supplied the band edges' small steps from the k-mesh to the true extrema, and the spin–orbit shift"], "electron_barrier_eV": 1.5, "hole_barrier_eV": 0.44, "hse06_band_gap_eV": 1.95, "interface_energy_J_per_m2": 1.42, "interface_energy_with_no_reservoir_J_per_m2": 1.56, "values_are": "means over the cells", "cells_without_a_result": 0, "barrier_standard_error_eV": 0.14, "barrier_standard_error_is": "from the 0.14 eV by which such a contact's cells usually scatter", "chemical_potentials_against_the_elements_eV": {"B": -0.48, "P": -0.48, "Sn": 0.0}, "cells": [{"contact_face": "(101)", "contact_strains_percent": [2.7, -4.2], "area_angstrom2": 58.1, "formula": "B48P50Sn29", "electron_barrier_eV": 1.5, "hole_barrier_eV": 0.44, "interface_energy_J_per_m2": 1.42, "rough_electron_barriers_at_the_semiconductors_upper_and_lower_faces_from_the_field_in_its_middle_eV": [1.56, 1.45], "k_mesh": [4, 4, 1], "largest_force_eV_per_angstrom": 0.115, "relaxation_settled": true, "thickest_mixed_layer_angstrom": 0.2, "contact_atoms": 29, "contact_atoms_over_3.6_angstrom_from_the_semiconductors": 19, "structure_from_the_learned_potential": {"lattice_angstrom": [[-6.409, 0.0, 0.0], [-3.205, -9.064, 0.0], [4.329, 3.933, 34.504]], "species": ["Sn", "Sn", "Sn", "Sn", "Sn", "Sn", "Sn", "Sn", "Sn", "Sn", "P", "Sn", "Sn", "B", "P", "B", "P", "P", "B", "P", "B", "P", "P", "B", "B", "P", "P", "B", "B", "B", "P", "B", "P", "B", "P", "B", "P", "B", "P", "B", "P", "B", "P", "B", "P", "B", "P", "B", "P", "B", "P", "B", "P", "B", "P", "B", "P", "B", "P", "B", "P", "B", "P", "B", "P", "B", "P", "B", "P", "B", "P", "B", "P", "B", "P", "B", "P", "B", "P", "B", "P", "B", "P", "B", "P", "B", "P", "B", "P", "B", "P", "B", "P", "B", "B", "P", "P", "B", "P", "B", "P", "P", "B", "P", "B", "P", "B", "B", "P", "Sn", "Sn", "P", "Sn", "Sn", "Sn", "Sn", "Sn", "Sn", "Sn", "Sn", "Sn", "Sn", "Sn", "Sn", "Sn", "Sn", "Sn"], "cartesian_positions_angstrom": [[-3.996, -5.839, -15.011], [-7.808, -3.691, -14.618], [-3.879, 0.255, -14.738], [-4.244, -2.707, -14.607], [-0.876, 0.293, -14.662], [-8.0, -6.428, -13.143], [-5.275, -5.655, -12.338], [-6.399, -1.789, -12.721], [-2.991, -0.558, -11.399], [-8.691, -8.225, -10.572], [-4.758, -7.57, -10.677], [-7.436, -3.72, -10.623], [-3.959, -3.771, -10.576], [-4.901, -6.744, -8.874], [-6.26, -1.146, -8.837], [-8.131, -6.759, -8.802], [-3.104, -1.206, -8.825], [-6.541, -5.646, -8.845], [-4.69, -2.307, -8.772], [-3.299, -5.611, -8.778], [-1.463, -2.245, -8.779], [-8.017, -7.915, -7.235], [-4.804, -7.928, -7.279], [-9.586, -9.069, -7.228], [-6.395, -9.047, -7.258], [-4.808, -3.417, -7.196], [-1.576, -3.39, -7.207], [-6.423, -4.55, -7.202], [-3.206, -4.512, -7.175], [-7.998, -6.804, -5.605], [-6.417, -1.123, -5.612], [-4.792, -6.808, -5.632], [-3.21, -1.118, -5.632], [-4.815, -2.257, -5.608], [-6.399, -5.677, -5.605], [-1.608, -2.257, -5.606], [-3.188, -5.667, -5.601], [-6.409, -4.532, -4.006], [-8.012, -7.931, -4.006], [-3.205, -4.532, -4.006], [-4.807, -7.931, -4.006], [-3.205, 0.0, -4.006], [-4.807, -3.399, -4.006], [0.0, 0.0, -4.006], [-1.602, -3.399, -4.006], [-4.807, -2.266, -2.403], [-6.409, -5.665, -2.403], [-1.602, -2.266, -2.403], [-3.205, -5.665, -2.403], [-4.807, -6.798, -2.403], [-3.205, -1.133, -2.403], [-8.012, -6.798, -2.403], [-6.409, -1.133, -2.403], [-3.205, 0.0, -0.801], [-4.807, -3.399, -0.801], [0.0, 0.0, -0.801], [-1.602, -3.399, -0.801], [-3.205, -4.532, -0.801], [-4.807, -7.931, -0.801], [-6.409, -4.532, -0.801], [-8.012, -7.931, -0.801], [-4.807, -6.798, 0.801], [-3.205, -1.133, 0.801], [-8.012, -6.798, 0.801], [-6.409, -1.133, 0.801], [-1.602, -2.266, 0.801], [-3.205, -5.665, 0.801], [-4.807, -2.266, 0.801], [-6.409, -5.665, 0.801], [-3.205, -4.532, 2.403], [-4.807, -7.931, 2.403], [-6.409, -4.532, 2.403], [-8.012, -7.931, 2.403], [0.0, 0.0, 2.403], [-1.602, -3.399, 2.403], [-3.205, 0.0, 2.403], [-4.807, -3.399, 2.403], [-1.602, -2.266, 4.006], [-3.205, -5.665, 4.006], [-4.807, -2.266, 4.006], [-6.409, -5.665, 4.006], [-8.012, -6.798, 4.006], [-6.409, -1.133, 4.006], [-4.807, -6.798, 4.006], [-3.205, -1.133, 4.006], [0.007, -0.004, 5.626], [-1.615, -3.398, 5.618], [-3.202, 0.007, 5.599], [-4.816, -3.402, 5.603], [-6.416, -4.537, 5.63], [-8.002, -7.926, 5.598], [-3.219, -4.538, 5.602], [-4.804, -7.928, 5.632], [-8.017, -6.782, 7.18], [-4.786, -2.286, 7.201], [-3.212, -5.68, 7.202], [-3.231, -1.116, 7.21], [-1.616, -2.239, 7.21], [-6.409, -1.167, 7.234], [-4.826, -6.809, 7.266], [-6.393, -5.656, 7.277], [-8.112, -7.901, 8.765], [-3.109, -4.572, 8.771], [-1.567, -3.409, 8.776], [-6.534, -9.058, 8.8], [-4.68, -3.414, 8.83], [-0.071, -0.016, 8.808], [-6.334, -4.44, 8.832], [-4.905, -8.011, 8.867], [-2.48, -6.066, 10.473], [-3.975, -1.506, 10.516], [-6.361, -0.644, 10.686], [-6.342, -5.18, 11.141], [-1.33, -2.654, 11.306], [-4.564, -7.575, 11.527], [-6.083, -4.968, 14.129], [-3.129, -1.961, 13.706], [-2.931, -7.977, 14.405], [-6.212, -1.941, 14.427], [-2.976, -4.962, 14.422], [-6.128, -8.022, 14.221], [-1.236, -4.967, 17.028], [-4.408, -1.962, 16.903], [-4.404, -7.986, 17.146], [-7.556, -7.978, 17.09], [-4.502, -4.965, 17.202], [-1.434, -1.944, 16.976]]}, "structure_relaxed_in_r2scan": {"lattice_angstrom": [[-6.409, 0.0, 0.0], [-3.205, -9.064, 0.0], [4.212, 3.965, 34.559]], "species": ["Sn", "Sn", "Sn", "Sn", "Sn", "Sn", "Sn", "Sn", "Sn", "Sn", "P", "Sn", "Sn", "B", "P", "B", "P", "P", "B", "P", "B", "P", "P", "B", "B", "P", "P", "B", "B", "B", "P", "B", "P", "B", "P", "B", "P", "B", "P", "B", "P", "B", "P", "B", "P", "B", "P", "B", "P", "B", "P", "B", "P", "B", "P", "B", "P", "B", "P", "B", "P", "B", "P", "B", "P", "B", "P", "B", "P", "B", "P", "B", "P", "B", "P", "B", "P", "B", "P", "B", "P", "B", "P", "B", "P", "B", "P", "B", "P", "B", "P", "B", "P", "B", "B", "P", "P", "B", "P", "B", "P", "P", "B", "P", "B", "P", "B", "B", "P", "Sn", "Sn", "P", "Sn", "Sn", "Sn", "Sn", "Sn", "Sn", "Sn", "Sn", "Sn", "Sn", "Sn", "Sn", "Sn", "Sn", "Sn"], "cartesian_positions_angstrom": [[-4.01, -5.884, -14.943], [-7.835, -3.675, -14.587], [-3.88, 0.293, -14.728], [-4.252, -2.67, -14.596], [-0.8, 0.244, -14.773], [-7.996, -6.393, -13.149], [-5.253, -5.632, -12.323], [-6.504, -1.826, -12.774], [-3.029, -0.565, -11.405], [-8.704, -8.245, -10.529], [-4.788, -7.576, -10.668], [-7.39, -3.781, -10.602], [-3.921, -3.75, -10.6], [-4.911, -6.735, -8.872], [-6.27, -1.15, -8.83], [-8.15, -6.767, -8.8], [-3.119, -1.204, -8.834], [-6.556, -5.651, -8.821], [-4.703, -2.314, -8.776], [-3.312, -5.604, -8.78], [-1.468, -2.259, -8.798], [-8.028, -7.916, -7.223], [-4.815, -7.927, -7.274], [-9.595, -9.066, -7.223], [-6.405, -9.051, -7.259], [-4.81, -3.422, -7.193], [-1.575, -3.389, -7.201], [-6.428, -4.551, -7.195], [-3.209, -4.514, -7.174], [-8.006, -6.802, -5.604], [-6.418, -1.124, -5.612], [-4.799, -6.805, -5.632], [-3.211, -1.122, -5.63], [-4.818, -2.257, -5.608], [-6.404, -5.676, -5.602], [-1.608, -2.256, -5.605], [-3.196, -5.665, -5.601], [-6.409, -4.532, -4.006], [-8.012, -7.931, -4.006], [-3.205, -4.532, -4.006], [-4.807, -7.931, -4.006], [-3.205, 0.0, -4.006], [-4.807, -3.399, -4.006], [0.0, 0.0, -4.006], [-1.602, -3.399, -4.006], [-4.807, -2.266, -2.403], [-6.409, -5.665, -2.403], [-1.602, -2.266, -2.403], [-3.205, -5.665, -2.403], [-4.807, -6.798, -2.403], [-3.205, -1.133, -2.403], [-8.012, -6.798, -2.403], [-6.409, -1.133, -2.403], [-3.205, 0.0, -0.801], [-4.807, -3.399, -0.801], [0.0, 0.0, -0.801], [-1.602, -3.399, -0.801], [-3.205, -4.532, -0.801], [-4.807, -7.931, -0.801], [-6.409, -4.532, -0.801], [-8.012, -7.931, -0.801], [-4.807, -6.798, 0.801], [-3.205, -1.133, 0.801], [-8.012, -6.798, 0.801], [-6.409, -1.133, 0.801], [-1.602, -2.266, 0.801], [-3.205, -5.665, 0.801], [-4.807, -2.266, 0.801], [-6.409, -5.665, 0.801], [-3.205, -4.532, 2.403], [-4.807, -7.931, 2.403], [-6.409, -4.532, 2.403], [-8.012, -7.931, 2.403], [0.0, 0.0, 2.403], [-1.602, -3.399, 2.403], [-3.205, 0.0, 2.403], [-4.807, -3.399, 2.403], [-1.602, -2.266, 4.006], [-3.205, -5.665, 4.006], [-4.807, -2.266, 4.006], [-6.409, -5.665, 4.006], [-8.012, -6.798, 4.006], [-6.409, -1.133, 4.006], [-4.807, -6.798, 4.006], [-3.205, -1.133, 4.006], [0.005, 0.0, 5.622], [-1.614, -3.4, 5.619], [-3.204, 0.006, 5.594], [-4.813, -3.407, 5.597], [-6.414, -4.532, 5.628], [-8.004, -7.924, 5.596], [-3.218, -4.538, 5.602], [-4.808, -7.93, 5.627], [-8.02, -6.778, 7.179], [-4.787, -2.283, 7.185], [-3.21, -5.677, 7.2], [-3.23, -1.115, 7.191], [-1.61, -2.238, 7.212], [-6.402, -1.155, 7.223], [-4.824, -6.806, 7.258], [-6.392, -5.655, 7.271], [-8.118, -7.881, 8.77], [-3.117, -4.568, 8.776], [-1.566, -3.411, 8.776], [-6.535, -9.044, 8.783], [-4.684, -3.404, 8.802], [-0.066, -0.009, 8.798], [-6.326, -4.44, 8.84], [-4.895, -8.002, 8.852], [-2.519, -6.04, 10.498], [-3.954, -1.493, 10.434], [-6.379, -0.671, 10.661], [-6.346, -5.215, 11.151], [-1.447, -2.641, 11.314], [-4.548, -7.618, 11.563], [-6.089, -4.993, 14.197], [-2.998, -1.975, 14.125], [-2.918, -7.98, 14.401], [-6.119, -1.962, 14.313], [-2.89, -4.968, 14.409], [-6.048, -8.026, 14.326], [-1.282, -5.006, 17.081], [-4.47, -1.952, 16.928], [-4.337, -7.991, 17.123], [-7.474, -8.019, 17.143], [-4.506, -4.949, 17.112], [-1.403, -1.938, 16.938]]}}], "notes_on_the_results": {"notes": ["the search could add or remove atoms at the chemical potentials given, as if from a reservoir, and the interface energy includes what that gained; had the two crystals been their only source, with pure elements left over, the same cells would give 1.56 J/m², or less if those elements reacted in turn"]}, "run_times": ["structure search with the learned potential PET-MAD (127 atoms): 767 s on 16 vCPUs (AMD EPYC).", "r²SCAN relaxation in our DFT code (127 atoms): 52 s on 16 vCPUs (AMD EPYC).", "r²SCAN single point in our DFT code (127 atoms): 156 s on 16 vCPUs (AMD EPYC)."]}